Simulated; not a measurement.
{"formula": "Cs2MgZnF6", "space_group": "R-3m", "property": "Bader charges", "method": {"name": "r²SCAN, with Bader's analysis of the density", "program": "our DFT code", "known_error": "In our tests on over 100 crystals, our DFT code's and VASP's mean charges of an element differed by 0.01 e in the median, and by about 0.3 e at most, in perchlorates, where our DFT code's match a calculation with all the electrons."}, "notes": ["Sites are numbered by element in the order of the structure's list, and are given only where an element's atoms differ by 0.05 e or more.", "A Bader charge is not an oxidation state: in a salt it's usually smaller, and in an alloy it also counts how the atoms share the space.", "Our own script averages the atoms' charges, and gives any maximum of the density on a bond between two like atoms of a non-metal or metalloid to those atoms.", "The remaining notes are on the crystal's structure and ground state.", "The gap of a halide in r²SCAN is typically 25 to 35% too narrow, by our tests."], "values": {"mean_charges_e": {"Cs": 0.92, "Mg": 1.79, "Zn": 1.49, "F": -0.85}, "charges_of_unlike_sites_e": {"Zn1": 1.52, "Zn2": 1.46}, "mean_basin_volumes_Å3": {"Cs": 30.1, "Mg": 4.7, "Zn": 8.9, "F": 14.1}}, "structure": {"cell": {"a": 6.102, "c": 29.519}, "sites": [["Cs", "6c", 0, 0, 0.1295], ["Cs", "6c", 0, 0, 0.286], ["Mg", "6c", 0, 0, 0.4064], ["Zn", "3a", 0, 0, 0], ["Zn", "3b", 0, 0, 0.5], ["F", "18h", 0.1417, 0.8583, 0.4538], ["F", "18h", 0.1664, 0.8336, 0.6276]], "relaxed_in": "r²SCAN", "starting_structure": "a calculated one from the Alexandria database"}, "ground_state": {"method": "r²SCAN", "program": "our DFT code", "energy_above_hull_meV_per_atom": 10, "magnetic_order": "none"}, "run_times": {"this_property": ["Our DFT code, r²SCAN single point with Bader charges (20 atoms, 108 k-points): 22 s on 4 vCPUs (Intel Xeon)."]}}